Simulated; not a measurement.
{"step": "Si–Si + NH₃ → Si–NH₂ + H–Si", "site": "one of the stack's own Si–Si bonds", "place": "1.6 Å into the Si₀.₇₅Ge₀.₂₅ from interface 1, strained Si₀.₇₅Ge₀.₂₅(001) under SiO₂", "stack": "SiO₂ on strained Si₀.₇₅Ge₀.₂₅(001)", "series": ["the reactions of one bond (at Si89–Si104, one of the stack's own Si–Si bonds) in a stack of SiO₂ on strained Si₀.₇₅Ge₀.₂₅(001), by the reagent"], "model": "The clean cell has 208 atoms and is 10.9 × 10.9 Å in the plane. It repeats 18 Å of Si₀.₇₅Ge₀.₂₅ and 12 Å of amorphous SiO₂, with no vacuum. In the plane the Si₀.₇₅Ge₀.₂₅ has r²SCAN's lattice constant of Si (a = 5.444 Å). The alloy is ordered, but its atoms that bond to the film's anions are all Si, and so are those that bear H. Its band edges are those of a 16-atom cell of another order, which in r²SCAN lay within 0.06 eV (about 10% of the gap) of the mean of six random 64-atom ones. The film is one small, fully bonded network of about 2.2 g/cm³, which stands in for the glass. The channel's atoms with one, two and three bonds to O number 2, 5 and 2 at interface 1, and 2, 5 and 0 at interface 2. The cell has the bonds of a model of SiO₂ on Si(001). That is one of 48 networks that were annealed by switching bonds under a model of springs, with six H atoms on chosen sorts of site. The learned potential PET-MAD relaxed the lowest, and r²SCAN chose among eight for a low energy, a clean gap, a small field in the channel and a usual density. The cell was aged until 47 anneals and pushes with PET-MAD proposed nothing that r²SCAN put 0.01 eV lower. r²SCAN then relaxed its atoms and its period. A real interface has many local structures, and this is only one. The disorder of so small a cell leaves a built-in field of about 0.5 V/nm in the film, in HSE06, which shifts its levels with depth. The alloy's order has two planes of pure Si and two of half Ge in turn, which a trend with depth will follow. The three planes beside interface 2 have no Ge.", "method": "Plane-wave PAW DFT in our DFT code, with waves that fade out about a cutoff of 510 eV and end at 561, the one k-point (¼, ¼, ¼) and 0.01 eV of Gaussian smearing. A model of springs sketched routes for this step, with its possible partners and the sides from which they meet. A learned potential followed those, and proposed 4 routes. The meta-GGA r²SCAN took a single point at each one's top, and relaxed the ends of each, with all atoms free in a fixed lattice. It ran a climbing-image nudged elastic band of five inner images on 2 of them, and the one with about the lowest top is given, with a preference for the named bonds and for low ends. The screened hybrid HSE06 then relaxed that route's ends and band again. The values in the double range-separated hybrid HISS are single points on HSE06's structures. The values in r²SCAN+rVV10 and the GGA RPBE are single points on r²SCAN's structures. The periodic images of each stage's fitted dipole are removed by this study's own model of layered dielectrics. Every functional's start, top and end were solved with a search for lower electronic states. This is one step at one site of one model, and another mechanism can be lower. The energies have no vibrations, tunnelling or temperature.", "known_errors": "Against 10 measured activation energies of H₂'s reaction with dangling bonds and of the H's loss, with zero-point terms, HSE06 was 0.35 eV off on average (16% of their size). That missed our marks, but beat predicting no change between like cases. The others' mean misses were: HISS 0.36 eV (17%), r²SCAN 0.39 eV (18%). At the Si and Ge of a channel, its barriers counted from H₂ in the gas were on average 0.33 eV too low (21%), and its energies to free an H atom 0.48 eV too high (18%). Some of the measured barriers count from H₂ dissolved in the oxide, which could move that first error by 0.1 eV (6%) either way. Those are all in Si, SiGe, SiC or SiO₂, and no other material's, passivant's or step's energy was checked. In 162 cases drawn at random, a wider search from another seed found a top over 0.1 eV lower in r²SCAN for 11, by up to 1.05 eV (65% of its barrier). In 124 cases, VASP's r²SCAN barrier on the same structures differed by 0.01 eV on average (0.9%).", "notes": ["In HSE06 the step between the relaxed ends differs from its name, as Si134–N209 also breaks.", "The two paths differ in whether Si134–N209 changes, so some of the functionals' spread may come from that.", "HSE06's start relaxed to another structure than r²SCAN's, with an atom over 0.7 Å away, so their reaction energies and the barriers from there can't be compared."], "conventions": "The reaction energy is the end's less the start's. Each is this route's own local minimum, with the reactants or the products side by side, and their lowest form can lie well under it. Atoms keep their numbers in the clean stack, but for added ones and the site's own H, which follow those, and z runs across the layers. Each near atom is given in one periodic image, so a bond may cross the cell's edge. An IAO charge is an atom's charge in our DFT code's intrinsic atomic orbitals.", "bonds_in_HSE06": {"broken": ["Si89–Si104", "Si134–N209", "N209–H212"], "formed": ["Si89–H212", "Si104–N209"]}, "barrier_eV": {"HSE06": 2.64, "HISS": 2.77, "r²SCAN": 2.39, "r²SCAN+rVV10": 2.37, "RPBE": 2.39}, "reverse_barrier_eV": {"HSE06": 1.69, "HISS": 1.91, "r²SCAN": 1.71, "r²SCAN+rVV10": 1.69, "RPBE": 1.52}, "reaction_energy_eV": {"HSE06": 0.94, "HISS": 0.87, "r²SCAN": 0.69, "r²SCAN+rVV10": 0.68, "RPBE": 0.87}, "eV over the neutral site alone and NH₃ in the gas": {"start": {"HSE06": 0.38, "HISS": 0.36, "r²SCAN": 0.34, "r²SCAN+rVV10": 0.09, "RPBE": 1.06}, "top": {"HSE06": 3.02, "HISS": 3.13, "r²SCAN": 2.73, "r²SCAN+rVV10": 2.46, "RPBE": 3.45}, "end": {"HSE06": 1.33, "HISS": 1.23, "r²SCAN": 1.03, "r²SCAN+rVV10": 0.77, "RPBE": 1.93}}, "agreement_of_the_functionals": "The hybrids' path and the others' join different structures, so their values can't be compared.", "paths": {"HSE06": {"distance_along_it_angstrom": [0.0, 1.77, 3.7, 5.51, 7.47, 9.4, 11.24], "uncorrected_energy_eV": [0.0, 0.23, 0.41, 0.68, 1.23, 2.64, 0.94], "lengths_angstrom": {"Si89–Si104": [2.33, 2.33, 2.33, 2.34, 2.4, 3.28, 3.22], "Si89–H212": [4.62, 4.05, 3.26, 2.77, 2.43, 1.69, 1.49], "Si104–N209": [5.03, 4.71, 3.91, 3.18, 2.08, 1.77, 1.71], "Si134–N209": [2.02, 2.86, 3.17, 3.37, 3.77, 3.94, 3.98], "N209–H212": [1.01, 1.01, 1.01, 1.01, 1.01, 1.25, 2.41]}}, "r²SCAN": {"distance_along_it_angstrom": [0.0, 1.68, 3.43, 5.42, 6.88, 8.9, 10.74], "uncorrected_energy_eV": [0.0, 0.04, 0.23, 0.61, 1.04, 2.4, 0.69], "lengths_angstrom": {"Si89–Si104": [2.33, 2.33, 2.34, 2.35, 2.4, 3.29, 3.22], "Si89–H212": [4.85, 3.87, 3.15, 2.71, 2.49, 1.7, 1.49], "Si104–N209": [4.85, 4.56, 3.79, 2.98, 2.15, 1.78, 1.71], "N209–H212": [1.01, 1.01, 1.01, 1.01, 1.01, 1.24, 2.39]}}}, "hydrogen's_vibrations_in_r²SCAN": {"moving_atoms_with_all_others_held": ["H212"], "harmonic_modes_per_cm": {"start": [698, 1227, 3492], "top": ["1010i", 1260, 1454], "end": [678, 917, 2098]}, "zero_point_energy_to_add_eV": {"barrier": {"H": -0.168, "D": -0.119}, "reverse_barrier": {"H": -0.061, "D": -0.043}, "reaction_energy": {"H": -0.107, "D": -0.076}}}, "rates": {"about": "Estimates as (kT/h) exp(−barrier/kT), with any zero-point term above, and with no entropy or tunnelling. They are for atoms that already lie as at that end, so the supply of a reactant isn't in them. A barrier under 0.15 eV has none, nor has a path with no top between its ends, or an end that is held or that lies over a dip. The isotope ratio is from the harmonic partition functions of the modes above. An error of 0.1 eV is a factor of 18 at 125 °C, and of 6 at 400 °C.", "forward at 125 °C": {"log10_per_second": {"HSE06": -18.4, "HISS": -20.0, "r²SCAN": -15.2, "r²SCAN+rVV10": -15.0, "RPBE": -15.2}, "rate_over_that_with_D_for_every_moving_H": 4.5}, "forward at 400 °C": {"log10_per_second": {"HSE06": -5.4, "HISS": -6.3, "r²SCAN": -3.5, "r²SCAN+rVV10": -3.3, "RPBE": -3.5}, "rate_over_that_with_D_for_every_moving_H": 2.6}, "reverse at 125 °C": {"log10_per_second": {"HSE06": -7.7, "HISS": -10.5, "r²SCAN": -8.0, "r²SCAN+rVV10": -7.7, "RPBE": -5.5}, "rate_over_that_with_D_for_every_moving_H": 1.9}, "reverse at 400 °C": {"log10_per_second": {"HSE06": 1.0, "HISS": -0.7, "r²SCAN": 0.8, "r²SCAN+rVV10": 1.0, "RPBE": 2.2}, "rate_over_that_with_D_for_every_moving_H": 1.6}}, "electrons_in_HSE06": {"gap of Si₀.₇₅Ge₀.₂₅, eV": 0.91, "start": {"iao_charges": {"N209": -0.73, "H210": 0.34, "H211": 0.32, "H212": 0.32, "Si89": 0.47, "Si104": 1.03}}, "top": {"iao_charges": {"N209": -0.8, "H210": 0.32, "H211": 0.31, "H212": 0.16, "Si89": 0.24, "Si104": 1.34}, "localised orbitals over the valence edge of Si₀.₇₅Ge₀.₂₅": [{"eV": 0.02, "spin": "both", "filling": 1.0, "largest_shares": {"Si89": 0.23, "H212": 0.15, "Si83": 0.08, "N209": 0.07}}]}, "end": {"iao_charges": {"N209": -0.94, "H210": 0.29, "H211": 0.3, "H212": -0.17, "Si89": 0.67, "Si104": 1.33}}}, "ends_in_HSE06": {"start": [{"atom": "N209", "bonds_angstrom": {"H211": 1.011, "H210": 1.014, "H212": 1.014, "Si134": 2.02}, "bond_angles_degrees": [106.8, 108.9, 109.1, 109.3, 110.1, 112.5]}, {"atom": "H210", "bonds_angstrom": {"N209": 1.014}}, {"atom": "H211", "bonds_angstrom": {"N209": 1.011}}, {"atom": "H212", "bonds_angstrom": {"N209": 1.014}}, {"atom": "Si89", "bonds_angstrom": {"O107": 1.636, "Si83": 2.313, "Si104": 2.326, "Si86": 2.336}, "bond_angles_degrees": [102.3, 105.8, 106.0, 110.8, 111.7, 119.6]}, {"atom": "Si104", "bonds_angstrom": {"O196": 1.632, "O144": 1.65, "Si96": 2.297, "Si89": 2.326}, "bond_angles_degrees": [105.8, 106.5, 107.7, 108.1, 110.8, 117.8]}], "end": [{"atom": "N209", "bonds_angstrom": {"H210": 1.002, "H211": 1.009, "Si104": 1.709}, "bond_angles_degrees": [106.3, 114.9, 124.6]}, {"atom": "H210", "bonds_angstrom": {"N209": 1.002}}, {"atom": "H211", "bonds_angstrom": {"N209": 1.009}}, {"atom": "H212", "bonds_angstrom": {"Si89": 1.491}}, {"atom": "Si89", "bonds_angstrom": {"H212": 1.491, "O107": 1.631, "Si86": 2.254, "Si83": 2.292}, "bond_angles_degrees": [97.3, 104.6, 107.6, 107.6, 110.3, 128.2]}, {"atom": "Si104", "bonds_angstrom": {"O196": 1.666, "O144": 1.669, "N209": 1.709, "Si96": 2.332}, "bond_angles_degrees": [93.6, 100.7, 104.4, 111.7, 119.5, 124.3]}]}, "near_atoms_in_HSE06_angstrom": {"start": {"H212": [1.95, 0.2, 3.21], "N209": [2.0, -0.27, 4.11], "Si89": [-0.08, 0.98, -0.86], "H210": [2.68, 0.25, 4.67], "H211": [2.32, -1.22, 3.98], "Si104": [-1.58, -0.03, 0.59], "O107": [0.96, 1.94, -0.04], "Si83": [1.35, -0.33, -2.13], "Si96": [-2.73, -1.57, -0.67], "O144": [-2.6, 1.13, 1.17], "Si92": [2.73, -1.62, -0.74], "O196": [-0.98, -0.84, 1.87], "O190": [1.02, -2.54, 2.0], "O197": [0.22, 2.44, 2.4], "Si97": [0.71, 3.13, 1.02], "H106": [2.98, 0.77, 1.33], "Si86": [-1.35, 2.42, -2.2], "Si131": [-0.38, -2.11, 2.7], "Si100": [3.91, -0.18, 0.65], "Si101": [-3.67, 2.28, 0.69], "Si87": [-4.1, -0.25, -2.04], "O108": [2.22, 3.75, 0.98], "O192": [0.54, 1.46, 4.78], "Si78": [-2.72, 1.05, -3.46], "Si138": [-0.13, 2.66, 3.97], "O204": [-0.08, -1.6, 4.18], "Si134": [0.2, -0.17, 5.01], "O200": [4.77, -2.21, 3.38], "O183": [3.13, -2.43, 5.38], "O145": [0.76, -0.53, 6.49], "O172": [4.58, 1.9, 4.62], "Si117": [4.66, -2.07, 5.0], "Si135": [-5.23, 0.69, 4.53], "O206": [5.01, -0.54, 5.39]}, "top, those over 0.1 Å from the start": {"H212": [0.0, 0.0, 0.0], "N209": [0.09, -0.05, 1.25], "Si89": [-0.04, 1.13, -1.26], "H210": [0.44, 0.87, 1.49], "H211": [0.66, -0.77, 1.67], "Si104": [-1.67, -0.3, 1.21], "O107": [0.79, 2.14, -0.21], "Si83": [1.52, -0.2, -2.25], "Si96": [-2.54, -1.5, -0.55], "O144": [-2.51, 1.1, 1.4], "O196": [-1.67, -1.33, 2.5], "O190": [0.77, -2.62, 1.99], "Si97": [0.68, 3.24, 0.94], "H106": [3.12, 0.76, 1.42], "Si86": [-1.35, 2.57, -2.39], "Si131": [-0.52, -2.41, 2.98], "Si101": [-3.58, 2.2, 0.76], "Si87": [-3.95, -0.22, -1.98], "O192": [0.58, 0.9, 4.38], "Si138": [-0.06, 2.34, 3.92], "O204": [0.09, -1.78, 4.34], "Si134": [-0.03, -0.38, 5.17], "O200": [4.72, -2.3, 3.35], "O183": [2.95, -2.57, 5.25], "Si117": [4.48, -2.17, 4.95], "Si135": [-5.33, 0.57, 4.56], "O206": [4.85, -0.64, 5.37]}, "end, those over 0.1 Å from the start": {"H212": [-1.08, 0.4, -0.74], "N209": [0.23, -0.12, 1.21], "Si89": [-0.01, 1.24, -1.34], "H210": [0.77, 0.6, 0.77], "H211": [0.61, -0.23, 2.14], "Si104": [-1.47, -0.28, 1.09], "O107": [0.76, 2.09, -0.18], "Si83": [1.5, -0.26, -2.21], "Si96": [-2.56, -1.55, -0.53], "O144": [-2.43, 1.07, 1.29], "O196": [-1.56, -1.3, 2.41], "O190": [0.85, -2.74, 2.07], "O197": [0.25, 2.54, 2.37], "Si97": [0.66, 3.23, 0.97], "H106": [3.14, 0.8, 1.41], "Si86": [-1.35, 2.66, -2.46], "Si131": [-0.48, -2.41, 2.94], "Si101": [-3.52, 2.17, 0.74], "Si87": [-3.93, -0.23, -1.97], "O192": [0.56, 0.88, 4.37], "Si138": [-0.08, 2.32, 3.93], "O204": [0.08, -1.79, 4.34], "Si134": [-0.05, -0.4, 5.17], "O200": [4.71, -2.31, 3.34], "O183": [2.94, -2.6, 5.23], "O172": [4.53, 1.8, 4.63], "Si117": [4.47, -2.18, 4.94], "Si135": [-5.34, 0.56, 4.57], "O206": [4.83, -0.65, 5.37]}}, "other_routes_in_r²SCAN": ["Its top lies 0.01 eV under the given one's, and in it Si86–O107 also breaks, Si89–H212 also breaks, Si100–N209 also breaks, N209–H212 doesn't change as named, Si86–Si89 also forms, Ge93–Si100 also forms and Si104–N209 also forms."], "run_times": ["r²SCAN relaxation in our DFT code (208 atoms): 37 s on 16 vCPUs (AMD EPYC).", "r²SCAN single point with a search for lower states in our DFT code, 4 runs (208 to 212 atoms): 89 to 106 s each on 16 vCPUs (AMD EPYC).", "sketches of the reaction's routes from a model of springs: 5 s on 2 vCPUs (Intel Xeon).", "searches for saddles and their ends with a learned potential, and not DFT (212 atoms): 105 s on one shared H100.", "r²SCAN single point in our DFT code, 4 runs (212 atoms): 28 to 64 s each on 16 vCPUs (AMD EPYC, AMD EPYC 9755, Intel Xeon).", "r²SCAN relaxation of a reaction's end in our DFT code, 8 runs (212 atoms): 86 to 229 s each on 16 vCPUs (AMD EPYC, AMD EPYC 9755, Intel Xeon).", "r²SCAN elastic band in our DFT code, 2 runs (212 atoms): 1,093 to 1,266 s each on 16 vCPUs (Intel Xeon, Intel Xeon 6975P-C).", "HSE06 relaxation in our DFT code (208 atoms): 221 s on 16 vCPUs (AMD EPYC).", "HSE06 single point with a search for lower states in our DFT code, 4 runs (208 to 212 atoms): 30 to 34 s each on one H100.", "HSE06 relaxation of a reaction's end in our DFT code, 2 runs (212 atoms): 415 to 527 s each on 16 vCPUs (AMD EPYC, Intel Xeon).", "HSE06 elastic band in our DFT code (212 atoms): 4,024 s on 32 vCPUs (Intel Xeon).", "HISS single point with a search for lower states in our DFT code, 3 runs (212 atoms): 45 to 47 s each on one H100.", "HISS single point with a search for lower states in our DFT code (208 atoms): 58 s on one H200.", "RPBE single point with a search for lower states in our DFT code, 4 runs (208 to 212 atoms): 51 to 154 s each on 16 vCPUs (AMD EPYC, Intel Xeon, Intel Xeon 6975P-C, Intel Xeon Platinum 8488C).", "r²SCAN+rVV10 single point with a search for lower states in our DFT code, 4 runs (208 to 212 atoms): 75 to 251 s each on 16 vCPUs (AMD EPYC, Intel Xeon).", "r²SCAN displacements of hydrogen in our DFT code, 3 runs (212 atoms): 191 to 302 s each on 16 vCPUs (AMD EPYC, AMD EPYC 9755)."]}